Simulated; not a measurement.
{"formula": "La3RuTe", "space_group": "Pnma", "property": "Mössbauer parameters", "of": {"nucleus": "99Ru"}, "method": {"name": "r²SCAN+rVV10", "program": "dft", "known_error": "In our tests its isomer shifts missed 11 measured ones by 0.06 mm/s on average, of a range of 1.9."}, "notes": ["The parameters are for atoms at rest. Velocities are for the γ ray of 89.4 keV. The coupling is eQVzz, for the excited level's tabulated quadrupole moment Q of +231 mb (Stone, IAEA, INDC(NDS)-0833, 2021).", "The isomer shift is against Ru metal, from the density at the nucleus by a straight line that is fitted to the measured shifts of 11 sites. Four of those are complex ions, which we calculated in salts of our own choice. We haven't compared this nucleus's calculated couplings with measured ones.", "Spin–orbit coupling is left out, which can move the gradients at and beside Te. In our tests it moved some heavy elements' by next to nothing, and Bi's in Bi₂Se₃ by over half."], "values": {"sites": {"Ru": {"isomer_shift_mm_per_s": 0.29, "quadrupole_coupling_mm_per_s": 1.17, "Vzz_1e21_V_per_m2": 15.1, "asymmetry": 0.06, "Vzz_axis": "towards a neighbouring La"}}}, "structure": {"cell": {"a": 8.499, "b": 4.636, "c": 15.296}, "sites": [["La", "4c", 0.032, 0.25, 0.1002], ["La", "4c", 0.146, 0.25, 0.5058], ["La", "4c", 0.3015, 0.25, 0.7868], ["Ru", "4c", 0.1802, 0.25, 0.9308], ["Te", "4c", 0.416, 0.25, 0.1792]], "relaxed_in": "r²SCAN+rVV10", "starting_structure": "a guess, made by putting other elements into another crystal's structure, and relaxing or resizing it with learned potentials"}, "ground_state": {"method": "r²SCAN+rVV10", "program": "dft", "energy_above_hull_meV_per_atom": 10, "magnetic_order": "none"}, "notes_on_the_results": {"notes": ["By Löwdin's projections, Ru's d orbitals hold 7.45 electrons, and dxy + dx²−y² − (dxz + dyz)/2 − dz² is +0.12, with z along the axis of Vzz. These counts move charge from anions to cations, so they compare only between sites with like neighbours, and to about 0.03 electron. A positive imbalance makes Vzz more positive, but uneven p orbitals, which aren't counted, often outweigh it."]}, "run_times": {"this_property": ["r²SCAN+rVV10 single point with electric field gradients, 2 runs (20 atoms): 16 s (162 k-points) and 26 s (300 k-points) on 16 vCPUs (AMD EPYC).", "r²SCAN+rVV10 single point (20 atoms, 162 k-points): 80 s on 16 vCPUs (Intel Xeon).", "Together these used 33 vCPU-minutes."]}}